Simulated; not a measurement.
{"formula": "RbK2AmV2O8", "space_group": "P-3m1", "property": "magnetic ground state among collinear orders", "method": {"name": "r²SCAN", "program": "dft", "known_error": "On compounds of Ce, Yb and the actinides in our tests, it told rightly whether a magnet has a net moment or is an antiferromagnet in 29 of 41, and gave moments to 30 of 43 that have no magnetic order."}, "notes": ["The moments are spins alone, and a site's is that within a sphere whose radius is about 0.4 of its atom's shortest bond.", "The values with spin–orbit coupling rest on a further run, with no atom moved and the spins started along c. All the others leave it out.", "Nearly all the compounds of Am from which the hull is built are copies of like elements' compounds, so a missing competing phase is likelier than usual.", "A partly filled 5f shell has several states in r²SCAN, and a calculation can end in one that is up to 0.1 eV per atom above the lowest, with another gap and another ranking of the magnetic orders. In our tests against measurement, r²SCAN bound trivalent americium too weakly, by about 0.8 eV for each Am atom, and tetravalent by 0.4. So it can make americium divalent where it really isn't.", "The moments on americium are the spins alone, without the orbital moment. In trivalent americium, the usual kind, the orbital moment cancels the spin, so americium may really have no moment.", "r²SCAN puts the filled 5f levels of americium too high and the empty ones too low, so the real gap may be much wider than r²SCAN's, as it was by 1.5 to 2 eV in our tests of three dioxides.", "The ground state's two gaps alone don't show whether spin–orbit coupling has inverted the bands.", "With spin–orbit coupling a gap in r²SCAN is usually too narrow, unless the bands are inverted, so it needn't be nearer the real one than the gap without."], "caution": "Some of these results are doubtful; see the notes after them.", "structure": {"cell": {"a": 6.045, "c": 7.653}, "sites": [["Rb", "1a", 0, 0, 0], ["K", "2d", "1/3", "2/3", 0.312], ["Am", "1b", 0, 0, 0.5], ["V", "2d", "1/3", "2/3", 0.7595], ["O", "2d", "1/3", "2/3", 0.975], ["O", "6i", 0.1783, 0.8217, 0.6787]], "relaxed_in": "r²SCAN", "starting_structure": "a guess, made by putting other elements into another crystal's structure, with its cell estimated from like compounds, by learned potentials and a fit to DFT's volumes"}, "values": {"magnetic_order": "ferromagnetic", "kind_of_order_is_decided_in_this_method": false, "net_moment_μB_per_formula_unit": 6.0, "magnetisation_T": 0.29, "site_moments_μB": {"Am": 5.34, "V": 0.04}, "with_spin_orbit": {"sizes_of_spin_moments_μB": {"Am": 5.14}, "net_spin_moment_μB_per_formula_unit": 5.82}, "without_it_on_the_same_k_points": {"sizes_of_spin_moments_μB": {"Am": 5.34}, "net_spin_moment_μB_per_formula_unit": 6.0}}, "ground_state": {"method": "r²SCAN", "program": "dft", "energy_above_hull_meV_per_atom": 11}, "notes_on_the_results": {"notes": ["By their coarse meshes of k-points, the list's energies can be several meV off.", "The magnetic order is undecided, since the lowest states are too close to rank with confidence. One of them has opposed spins and no net moment, and the values are for another.", "This is the lowest state found from five collinear starts. The list's distances and energies, per Am, are from rougher runs with fewer k-points, on the structure relaxed from parallel spins. With the full k-points, and relaxed only where that promised a gain, the best other state lies within 0.1 meV per Am of it. The list leaves out further states, from +10.6 up."]}}